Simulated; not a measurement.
{"formula": "LiPb2BrCl4", "space_group": "C2/m", "property": "orbital make-up of the electronic states", "method": {"name": "r²SCAN+rVV10, with Löwdin's projections of the states", "program": "our DFT code", "known_error": "In our tests on 61 crystals, our DFT code and VASP agreed within 0.05 eV on a centre and 1 point on a share nine times in ten, but another choice of orbitals often changes a share by 10 to 60% of itself, and typically moves a centre by 0.1 eV, or by 0.3 for an early metal's d and 0.7 for a metal's p."}, "notes": ["Our DFT code projects the states on free atoms' orbitals, made orthogonal by Löwdin's method, and our own script averages over energy, so counts and shares are approximate.", "A shell's centre is the mean energy of the middle 80% of its filled states, over all its element's atoms, and its marks are the means around their 10% and 90% points. Its count includes its share of the bonds, so a formally empty shell has one too.", "Energies are from the valence-band top, and states are counted down to −17 eV. A shell may have gaps between its marks, so its centre is a mean and needn't be a level. Weight in a distant band can pull a mark far out, and the centre too.", "The shares of the highest filled and the lowest empty state are means over any states that are degenerate with them. Those within 0.3 eV can differ, since a flatter band nearby can outweigh that state.", "The rest of the states lies in shells that aren't named, such as most elements' outer s, or in no orbital, as between the atoms. Most metals' empty p shells aren't projected on, so their neighbours' counts and shares take in part of that weight.", "These states are calculated without spin–orbit coupling, which would split Br 4p and Pb 6p.", "The remaining notes are on the crystal's structure and ground state.", "Without spin–orbit coupling, the gap in r²SCAN+rVV10 of a halide of Tl or Pb is typically about 10% too narrow.", "With spin–orbit coupling a gap in r²SCAN+rVV10 is usually too narrow, so it needn't be nearer the real one than the gap without."], "structure": {"cell": {"a": 12.341, "b": 4.041, "c": 8.676, "beta": 113.65}, "sites": [["Li", "2a", 0, 0, 0], ["Pb", "4i", 0.1886, 0, 0.7237], ["Br", "2d", 0, 0.5, 0.5], ["Cl", "4i", 0.1573, 0, 0.3024], ["Cl", "4i", 0.3799, 0, 0.0577]], "relaxed_in": "r²SCAN+rVV10", "starting_structure": "a calculated one from the Alexandria database"}, "values": {"filled_shells": {"Pb 6s": {"electrons_per_atom": 2.0, "centre_eV": -6.22, "lower_mark_eV": -7.6, "upper_mark_eV": -0.8}, "Pb 6p": {"electrons_per_atom": 1.3, "centre_eV": null, "lower_mark_eV": null, "upper_mark_eV": -1.7}, "Br 4p": {"electrons_per_atom": 5.4, "centre_eV": -1.3, "lower_mark_eV": -3.6, "upper_mark_eV": -0.3}, "Cl 3p": {"electrons_per_atom": 5.5, "centre_eV": -2.14, "lower_mark_eV": -3.6, "upper_mark_eV": -1.0}}, "shares_within_0.3_eV_of_the_valence_band_top_percent": {"Br 4p": 51, "Cl 3p": 34, "Pb 6s": 14, "Pb 6p": 1, "the rest": 1}, "shares_within_0.3_eV_of_the_conduction_band_bottom_percent": {"Pb 6p": 74, "Cl 3p": 11, "Br 4p": 1, "the rest": 14}, "shares_of_the_highest_filled_state_percent": {"Br 4p": 60, "Cl 3p": 27, "Pb 6s": 12, "the rest": 1}, "shares_of_the_lowest_empty_state_percent": {"Pb 6p": 81, "Cl 3p": 3, "Pb 6s": 1, "the rest": 15}}, "ground_state": {"method": "r²SCAN+rVV10", "program": "our DFT code", "energy_above_hull_meV_per_atom": 34, "magnetic_order": "none"}, "notes_on_the_results": {"notes": ["Part of Pb 6p lies far down, among the s bands, which pull its lower mark down to −14.4 eV, and can pull its centre too, which comes out at −4.51 eV, so neither is given as a value."]}, "run_times": {"this_property": ["Our DFT code, r²SCAN+rVV10 single point with density of states (8 atoms, 7×7×7 k-mesh, 15×15×15 k-mesh for the density of states): 1.8 min on 16 vCPUs (Intel Xeon)."]}}